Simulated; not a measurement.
{"formula": "Ba2MgP2", "space_group": "Cmc2_1", "property": "piezoelectric response", "method": {"name": "r²SCAN+rVV10, from the Berry phases and stresses of strained cells, the Born charges and the vibrations at Γ, at 0 K, with the response to a field in r²SCAN", "program": "dft", "known_error": "In our tests of r²SCAN on three crystals like wurtzite, d₃₃ was 2 to 20% from the measured one, and a soft crystal's coefficients, or those whose electrons' and atoms' parts largely cancel, can be much further off."}, "notes": ["The coefficients are the independent ones of one domain, in Voigt's notation, with x along a and y in the plane of a and b. e is for a held strain, and d for a free crystal. Both change sign in the inverted crystal.", "The remaining notes are on the crystal's structure and ground state.", "The gap in r²SCAN+rVV10 is typically 20 to 30% too narrow, by our tests."], "structure": {"cell": {"a": 4.468, "b": 16.898, "c": 8.002}, "sites": [["Ba", "4a", 0, 0.0445, 0], ["Ba", "4a", 0, 0.2033, 0.3273], ["Mg", "4a", 0, 0.4074, 0.1397], ["P", "4a", 0, 0.1674, 0.7097], ["P", "4a", 0, 0.4458, 0.8061]], "relaxed_in": "r²SCAN+rVV10", "starting_structure": "a calculated one, made by putting other elements into a structure from the Materials Project or the Crystallography Open Database and relaxing it with the learned potential PET-OMat"}, "values": {"largest_longitudinal_e_C_per_m2": 0.36, "largest_longitudinal_d_pC_per_N": 11.0, "largest_shear_d_pC_per_N": 20.2, "size_of_hydrostatic_d_pC_per_N": 0.3, "largest_longitudinal_g_mV_m_per_N": 76.3, "largest_thickness_coupling_k2_percent": 1.5, "largest_shear_thickness_coupling_k2_percent": 4.8, "largest_clamped_film_e31f_C_per_m2": 0.52, "largest_harvesting_figure_GPa": 1.9, "e_C_per_m2": {"e15": -0.04, "e24": -0.37, "e31": 0.03, "e32": -0.33, "e33": 0.36}, "d_pC_per_N": {"d15": -1.3, "d24": -15.9, "d31": -0.3, "d32": -10.5, "d33": 11.0}, "elastic_constants_GPa": {"C11": 85.3, "C12": 23.1, "C13": 26.8, "C22": 64.7, "C23": 32.5, "C33": 64.4, "C44": 23.3, "C55": 33.0, "C66": 30.1}}, "ground_state": {"method": "r²SCAN+rVV10", "program": "dft", "energy_above_hull_meV_per_atom": 0, "magnetic_order": "none"}, "notes_on_the_results": {"notes": ["The longitudinal e is largest in size along c, at +0.36 C/m². Of that, −0.01 comes from the electrons with the atoms held, and +0.37 from the atoms' shifts, to which the vibration at 240 cm⁻¹ (78% P and 20% Mg, by kinetic energy) gives +0.22.", "A plate's most nearly longitudinal thickness vibration has a coupling k² of up to 1.5%, with the plate's normal along c. Along it, the static permittivity with the cell held is 15.5, and the stiffness against stretching is 64 GPa. A shear thickness vibration's k² is up to 4.8%, with the normal along (x, y, z) = (0.00, 0.51, 0.86). Its motion is along (x, y, z) = (0.00, 0.83, −0.56), with an e of 0.35 C/m² in size and a stiffness at zero field of 17.5 GPa. The static permittivity along that normal is 15.6.", "In a film that its substrate holds in the plane, the transverse coefficient e₃₁,f, which is the charge on its faces for a stretch in the plane, is up to 0.52 C/m² in size, with the film's normal along (x, y, z) = (0.00, 0.85, 0.53). With that normal, e₃₁,f is +0.52 C/m² for a stretch along (x, y, z) = (0.00, −0.53, 0.85), against +0.14 for one across that. Of the +0.52, −0.06 comes from the electrons with the atoms held, and +0.58 from the atoms' shifts. The harvesting figure e₃₁,f²/ε is up to 1.9 GPa, with the normal along (x, y, z) = (0.00, 0.85, 0.53), where the film's relative permittivity is 15.9.", "In size, the largest longitudinal d is 11.0 pC/N, along c. The largest voltage coefficient g of a plate with electrodes on its faces, which is d over the free crystal's permittivity, both along its normal, is 76.3 mV m/N, along c. The largest shear coefficient of any cut is 20.2 pC/N in size, with the field along (x, y, z) = (0.00, 0.51, 0.86), and the shear in a plane that contains the field. The hydrostatic coefficient, which is the polarisation that an equal pressure on all sides gives, is 0.3 pC/N in size. For a field along the polar axis, in whichever sense gives the larger result, the least of the three principal strain coefficients is −10.5 pC/N."]}, "run_times": {"this_property": ["r²SCAN+rVV10 finite-difference Γ-point phonons with their ground state (10 atoms, 80 k-points): 95 s on 16 vCPUs (AMD EPYC).", "r²SCAN DFPT permittivity and Born charges with their ground state (10 atoms, 80 k-points, further k-points of its own for the field's response): 37 s on 16 vCPUs (AMD EPYC).", "r²SCAN+rVV10 single point with Berry-phase polarisation, 7 runs (10 atoms, 256 k-points): 12 to 18 s each on 16 vCPUs (AMD EPYC), summing to 1.7 min.", "Together these used 62 vCPU-minutes."]}}